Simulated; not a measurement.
{"material": "amorphous Pr₀.₆Zr₀.₄O₁.₀₃N₀.₄₄ on 4H-SiC", "family": "amorphous insulators on GaN and silicon carbide", "design": {"channel": "4H-SiC", "host": "Pr", "guest": "Zr", "share": 0.4, "nitrogen": 0.3}, "what": "one cell of amorphous Pr₀.₆Zr₀.₄O₁.₀₃N₀.₄₄", "formula": "Pr24Zr16N18O41", "method": "Quenched from the melt with the learned potential PET-MAD, which also gave the vibrations, and relaxed with its cell in r²SCAN (our DFT code). The gap with vibrations is from one snapshot, so its difference from the gap at rest is noisy. A gap is at Γ. It passes over one filled level for every 20 anions, and up to as many empty ones that are spread over fewer than ten atoms. The optical permittivity is from r²SCAN in VASP.", "check_against_measurements": {"summary": "Barriers for holes were compared with 18 photoemission values from three groups, mostly of simple oxides on GaN. A change of insulator within one group's values was 0.63 eV off, against 1.03 eV for predicting no change, but among the metal oxides alone it was hardly better than predicting no change. Barriers for electrons failed the same check (1.6 eV off, no better than no change), and oxynitrides, the interface's own dipole and the other properties are unchecked.", "properties": {"barrier for holes": {"bar": "missed, with an error in a change of 0.63 eV, where 0.5 was allowed and predicting no change gives 1.03", "least_change_taken_as_resolved": "0.65 eV"}}, "failed": {"barrier for electrons": "an error in a change of 1.63 eV, against a bar of 0.50 and 1.60 for predicting no change"}}, "known_limit": "Against 12 measured cases on GaN and SiC, ten of this method's conduction edges were within about 0.8 eV, as often high as low. MgO's was about 3 eV too low, and that of an oxide of Al and Ti 1.5 eV too high. So a change in the barrier for electrons between insulators was no better than predicting none. Where our DFT code holds a lanthanide's 4f shell in the core, it uses pslibrary's PAW files with an added f projector. That projector was set by agreement with VASP, so a repeat in VASP isn't wholly independent.", "caveats": ["The learned potential treated Pr as La. DFT has Pr with its 4f shell in the core, so the edges leave out any 4f levels.", "By our own rule, a cell is partly crystallised if its cations' strongest Bragg peak is over half a perfect crystal's. Glassy ones have 0.15 to 0.4 of it, and some lie between.", "The hybrid's gaps of these glasses can miss those of real films by about 2 eV either way. Silica's is 9.9 eV against a measured 8.9 (Afanas'ev and Stesmans, 2000), and MgO's barriers on GaN are 2.3 eV for holes and 0.1 for electrons, against a measured 1.2 and 2.8 (Supardan and colleagues, 2019)."], "quench_ps": 13.8, "partly_crystallised": false, "density_g_cm3": 5.797, "optical_permittivity_zz": 5.158, "gap_ev": {"r2scan": 2.786, "hse06": 3.527, "dielectric_dependent_pbe0": 3.844, "dielectric_dependent_pbe0_with_vibrations": 3.676}, "cations": {"Pr": {"anions_around": 6.25, "median_bond_angstrom": 2.475}, "Zr": {"anions_around": 5.188, "median_bond_angstrom": 2.109}}, "largest_force_left_ev_angstrom": 0.039, "structure_from_learned_potential": {"lattice_angstrom": [[11.92, 0.0, 0.0], [0.0, 11.92, 0.0], [0.0, 0.0, 11.92]], "sites_fractional": [["O", 0.1978, 0.9233, 0.7321], ["Zr", 0.6462, 0.0037, 0.7531], ["N", 0.3995, 0.2915, 0.808], ["O", 0.1138, 0.797, 0.9614], ["Pr", 0.2122, 0.3592, 0.8273], ["Zr", 0.9357, 0.5228, 0.7228], ["N", 0.4903, 0.9226, 0.8036], ["Pr", 0.1195, 0.4724, 0.2862], ["O", 0.6197, 0.3034, 0.5897], ["O", 0.0125, 0.6569, 0.8054], ["Pr", 0.9418, 0.7265, 0.4855], ["O", 0.3176, 0.7414, 0.6057], ["Zr", 0.371, 0.9612, 0.3366], ["O", 0.2648, 0.3187, 0.6065], ["N", 0.2052, 0.5273, 0.9434], ["Pr", 0.5948, 0.1332, 0.4971], ["Pr", 0.2134, 0.1589, 0.1443], ["Pr", 0.1607, 0.7853, 0.172], ["N", 0.3959, 0.6813, 0.8386], ["Pr", 0.4686, 0.6602, 0.2491], ["O", 0.122, 0.2256, 0.9679], ["O", 0.5677, 0.2812, 0.1478], ["Zr", 0.717, 0.788, 0.0771], ["Pr", 0.7797, 0.0689, 0.9967], ["N", 0.7811, 0.112, 0.6739], ["O", 0.599, 0.6613, 0.7306], ["O", 0.75, 0.4333, 0.1346], ["O", 0.8628, 0.8987, 0.3996], ["N", 0.0436, 0.1334, 0.6104], ["Zr", 0.1096, 0.9681, 0.5948], ["Zr", 0.4539, 0.1348, 0.8471], ["N", 0.6249, 0.1257, 0.8805], ["Pr", 0.8224, 0.5719, 0.2582], ["N", 0.9472, 0.9236, 0.6512], ["N", 0.2178, 0.9549, 0.1259], ["N", 0.4963, 0.9665, 0.4432], ["O", 0.2573, 0.0104, 0.4925], ["O", 0.9888, 0.4707, 0.1394], ["O", 0.4293, 0.2484, 0.4616], ["Zr", 0.8286, 0.994, 0.5436], ["Pr", 0.0184, 0.6016, 0.9941], ["Pr", 0.1495, 0.9849, 0.9274], ["Pr", 0.9278, 0.0429, 0.2735], ["N", 0.252, 0.548, 0.4245], ["O", 0.9485, 0.9992, 0.8876], ["N", 0.8599, 0.1792, 0.1372], ["Zr", 0.9342, 0.1056, 0.7488], ["O", 0.5503, 0.4785, 0.3279], ["Pr", 0.9147, 0.2929, 0.5182], ["Zr", 0.5464, 0.771, 0.8489], ["N", 0.7493, 0.6746, 0.4462], ["O", 0.8686, 0.2175, 0.8653], ["O", 0.8217, 0.4242, 0.6399], ["O", 0.3366, 0.068, 0.9545], ["O", 0.4845, 0.8806, 0.2277], ["O", 0.8539, 0.7192, 0.0113], ["O", 0.2761, 0.5334, 0.6956], ["Pr", 0.7066, 0.3013, 0.7722], ["Pr", 0.664, 0.8631, 0.3426], ["O", 0.2985, 0.7923, 0.3396], ["O", 0.5272, 0.6756, 0.5286], ["O", 0.6306, 0.4141, 0.9043], ["Pr", 0.1965, 0.7045, 0.7734], ["O", 0.3548, 0.12, 0.2775], ["O", 0.7539, 0.9351, 0.1543], ["Zr", 0.6839, 0.732, 0.5929], ["O", 0.0844, 0.6183, 0.582], ["Pr", 0.8934, 0.8123, 0.8145], ["Zr", 0.6019, 0.4208, 0.0605], ["O", 0.015, 0.6536, 0.3074], ["Zr", 0.4353, 0.6141, 0.6634], ["O", 0.8349, 0.6779, 0.6711], ["O", 0.2448, 0.3299, 0.2466], ["O", 0.4656, 0.5164, 0.0968], ["Zr", 0.4352, 0.2991, 0.6374], ["N", 0.3283, 0.7143, 0.1072], ["Pr", 0.4014, 0.9345, 0.6199], ["N", 0.8046, 0.1318, 0.4133], ["Zr", 0.1797, 0.4689, 0.5664], ["O", 0.4826, 0.4634, 0.6183], ["O", 0.8102, 0.4084, 0.3805], ["O", 0.0836, 0.3681, 0.4488], ["O", 0.7125, 0.881, 0.8651], ["N", 0.6828, 0.9085, 0.5902], ["Pr", 0.4056, 0.9038, 0.0535], ["Pr", 0.9515, 0.3162, 0.0176], ["Zr", 0.2258, 0.7109, 0.4677], ["Pr", 0.646, 0.4823, 0.4946], ["O", 0.9194, 0.4671, 0.8789], ["Pr", 0.2137, 0.1991, 0.4456], ["O", 0.5585, 0.7672, 0.0154], ["O", 0.0582, 0.4115, 0.6873], ["N", 0.4941, 0.1148, 0.6725], ["O", 0.1059, 0.8363, 0.4822], ["Zr", 0.3524, 0.5968, 0.9881], ["Pr", 0.7398, 0.2714, 0.2571], ["O", 0.0923, 0.1352, 0.3016], ["Pr", 0.4301, 0.3309, 0.2876], ["N", 0.6746, 0.7057, 0.2141]]}, "structure_after_r2scan": {"lattice_angstrom": [[12.091, 0.224, 0.517], [0.224, 11.719, 0.195], [0.517, 0.195, 11.653]], "sites_fractional": [["O", 0.1985, 0.924, 0.7219], ["Zr", 0.6403, 0.9873, 0.7693], ["N", 0.3995, 0.2959, 0.8054], ["O", 0.0829, 0.8034, 0.9303], ["Pr", 0.2092, 0.3695, 0.8304], ["Zr", 0.9259, 0.5112, 0.7421], ["N", 0.4898, 0.9001, 0.8183], ["Pr", 0.1338, 0.4857, 0.2733], ["O", 0.6184, 0.3056, 0.5919], ["O", 0.0153, 0.6452, 0.8007], ["Pr", 0.9587, 0.7308, 0.486], ["O", 0.3359, 0.7438, 0.6078], ["Zr", 0.3966, 0.9691, 0.3303], ["O", 0.2709, 0.319, 0.5893], ["N", 0.202, 0.5247, 0.9547], ["Pr", 0.6111, 0.1238, 0.5055], ["Pr", 0.2051, 0.1675, 0.1366], ["Pr", 0.1507, 0.8087, 0.2272], ["N", 0.3955, 0.6702, 0.8446], ["Pr", 0.4651, 0.6634, 0.2408], ["O", 0.1127, 0.231, 0.9654], ["O", 0.5826, 0.2822, 0.1422], ["Zr", 0.7013, 0.7848, 0.0775], ["Pr", 0.7626, 0.0777, 0.0093], ["N", 0.7788, 0.0996, 0.6892], ["O", 0.6015, 0.6306, 0.7295], ["O", 0.763, 0.4322, 0.1336], ["O", 0.8763, 0.8982, 0.3938], ["N", 0.0385, 0.1282, 0.5998], ["Zr", 0.1139, 0.9662, 0.584], ["Zr", 0.4416, 0.1351, 0.854], ["N", 0.6056, 0.1175, 0.8893], ["Pr", 0.8324, 0.5768, 0.2517], ["N", 0.9598, 0.8937, 0.6299], ["N", 0.119, 0.9827, 0.1364], ["N", 0.5157, 0.9629, 0.4349], ["O", 0.27, 0.0106, 0.4888], ["O", 0.9934, 0.4682, 0.1507], ["O", 0.4581, 0.2408, 0.4489], ["Zr", 0.8397, 0.9904, 0.546], ["Pr", 0.0213, 0.6119, 0.0022], ["Pr", 0.1193, 0.9925, 0.9339], ["Pr", 0.9453, 0.0503, 0.2644], ["N", 0.2723, 0.5616, 0.4072], ["O", 0.9289, 0.0046, 0.8836], ["N", 0.8499, 0.1754, 0.1418], ["Zr", 0.9218, 0.1244, 0.7536], ["O", 0.5631, 0.4705, 0.3052], ["Pr", 0.918, 0.291, 0.4964], ["Zr", 0.5496, 0.7382, 0.8556], ["N", 0.7718, 0.6694, 0.4482], ["O", 0.8506, 0.2304, 0.8738], ["O", 0.8399, 0.39, 0.6606], ["O", 0.3143, 0.0633, 0.9655], ["O", 0.4839, 0.9018, 0.188], ["O", 0.8432, 0.707, 0.0316], ["O", 0.2791, 0.5326, 0.6942], ["Pr", 0.6869, 0.2984, 0.7765], ["Pr", 0.6847, 0.8547, 0.3503], ["O", 0.3281, 0.8058, 0.3345], ["O", 0.5466, 0.6757, 0.5284], ["O", 0.6348, 0.4318, 0.913], ["Pr", 0.1945, 0.7075, 0.774], ["O", 0.3429, 0.1242, 0.2705], ["O", 0.7443, 0.9273, 0.1514], ["Zr", 0.6978, 0.72, 0.5989], ["O", 0.1188, 0.6468, 0.5757], ["Pr", 0.9023, 0.8093, 0.8168], ["Zr", 0.6125, 0.4383, 0.0747], ["O", 0.0163, 0.6681, 0.2842], ["Zr", 0.4385, 0.6087, 0.6654], ["O", 0.8401, 0.6637, 0.6801], ["O", 0.2499, 0.3336, 0.2374], ["O", 0.4481, 0.5025, 0.1123], ["Zr", 0.4365, 0.2962, 0.6263], ["N", 0.2984, 0.7186, 0.1079], ["Pr", 0.4028, 0.9363, 0.6241], ["N", 0.8088, 0.1353, 0.4221], ["Zr", 0.1894, 0.4762, 0.5603], ["O", 0.4708, 0.4629, 0.5909], ["O", 0.8107, 0.4105, 0.3775], ["O", 0.0892, 0.3938, 0.4499], ["O", 0.7063, 0.8556, 0.8772], ["N", 0.6942, 0.9013, 0.5956], ["Pr", 0.3926, 0.8859, 0.0299], ["Pr", 0.9386, 0.323, 0.0296], ["Zr", 0.2489, 0.7191, 0.4708], ["Pr", 0.6375, 0.4885, 0.4747], ["O", 0.9116, 0.4762, 0.9052], ["Pr", 0.212, 0.2034, 0.4351], ["O", 0.546, 0.7241, 0.0273], ["O", 0.0713, 0.4291, 0.6969], ["N", 0.4906, 0.1065, 0.68], ["O", 0.1219, 0.8445, 0.4384], ["Zr", 0.3415, 0.5886, 0.0007], ["Pr", 0.7329, 0.2744, 0.2682], ["O", 0.074, 0.1768, 0.3123], ["Pr", 0.4313, 0.3308, 0.2743], ["N", 0.6634, 0.701, 0.226]]}, "run_times": ["r²SCAN and HSE06 on the channel's crystal in our DFT code (8 atoms): 8 s on 16 vCPUs (Intel Xeon).", "melt, quench and vibrations of the glass with PET-MAD, 6 runs (99 atoms): 1,447 to 1,537 s each on 4 vCPUs (AMD EPYC).", "r²SCAN relaxation of the glass in our DFT code, 6 runs (99 atoms): 322 to 1,583 s each on 16 vCPUs (Intel Xeon).", "levels of the glass in our DFT code, once with HSE06 and twice with dielectric-dependent PBE0, 6 runs (99 atoms): 261 to 982 s each on 16 vCPUs (AMD EPYC, Intel Xeon).", "melt and quench of the insulator on the channel with PET-MAD, 10 runs (270 atoms): 1,087 to 1,876 s each on 16 vCPUs (AMD EPYC).", "r²SCAN relaxation of the stack in our DFT code, 10 runs (366 atoms): 332 to 1,128 s each on 16 vCPUs (AMD EPYC, Intel Xeon)."]}